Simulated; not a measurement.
{"material": "amorphous SiO₂/largely crystalline HfO₂ with an oxide layer of 75% Th and 25% B", "family": "dipole layers between amorphous silica and largely crystalline hafnia", "design": {"dopant": "B", "codopant": "Th", "share": 75}, "added_cations_1e14_per_cm2": {"B": 1.81, "Th": 5.44}, "method": "Learned potentials made this structure. NEP89 quenched the two films, and PET-MAD relaxed them, and then, with every mass set to 25 u, melted the middle of the stack at 5000 K, held it at 3200 K for 4.5 ps, cooled it to 1400 K in 9 ps and then to 100 K, and relaxed it. r²SCAN at 500 eV (PAW, Γ point, dipole correction) then relaxed it for up to 12 steps, towards 0.12 eV/Å. Atoms tagged 0 stayed where the potentials put them, and those tagged 2 moved as one body. The undoped stacks' and crystalline oxides' values were calculated beforehand in the DFT code, with the same PAW files. A threshold shift is the vacuum step of a blank, which is the same stack with a layer of HfO₂, less this stack's.", "check_against_measurements": "This method missed its check: for six elements, differences between mean shifts were 0.32 V off, where 0.25 was allowed and predicting no change gives 0.44. That supports a large change's direction, and not its size. The other quantities are unchecked. No measured shift was compared for B. No measured shift was compared for Th.", "limits": "There is no silicon channel, gate metal or fixed charge, and the layer was put at the interface by hand. The potentials have no explicit long-range electrostatics. PET-MAD's energies favour large dipoles more than r²SCAN's do, so it probably exaggerates differences between layers. The slab's free faces can set its gap. The melt's height is fixed by an assumed volume for each oxide, which the added thickness mostly repeats.", "note": "This is one small glass. Its step scatters from glass to glass by 0.6 to 1.2 V, depending on the layer, so only the mean of many is a prediction. A state's shares are as the DFT code divides it among the atoms, and another division would give other shares.", "zero_of_the_shifts": "The blank only adds HfO₂ to HfO₂, which should shift nothing, yet its vacuum step lies 0.26 ± 0.05 V from that of the stack with no layer, for an unknown cause. So the zero of these shifts is unsure by about that much, and those from the blank were mostly more negative than the measured ones.", "threshold_shift_of_all_cells_V": {"mean": -0.376, "standard_error": 0.064, "cells": 128, "mean_from_the_stack_with_no_layer": -0.111}, "r2SCAN": {"vacuum_step_hafnia_less_silica_eV": -1.295, "slab_gap_eV": 4.084, "highest_filled_state_shares": {"Si": 0.01, "O": 0.93, "Hf": 0.01, "Th": 0.05, "B": 0.0}, "lowest_empty_state_shares": {"Si": 0.0, "O": 0.39, "Hf": 0.61, "Th": 0.0, "B": 0.0}, "threshold_shift_V": -0.178, "largest_force_left_eV_per_angstrom": 0.144, "dopants": {"B": {"effective_coordination_number": 2.91, "oxygen_bond_angstrom": 1.385, "share_of_its_oxygens_on_Si": 0.17, "share_of_its_oxygens_on_Hf": 0.5}, "Th": {"effective_coordination_number": 5.07, "oxygen_bond_angstrom": 2.295, "share_of_its_oxygens_on_Si": 0.25, "share_of_its_oxygens_on_Hf": 0.54}}, "Si_O_Si_bridges": 44, "oxygens_on_one_Si": 8, "O_O_bonds": 0}, "structure_from_the_learned_potentials": {"cell_angstrom": [10.5, 10.5, 29.0], "elements": "Si Si O O O O O Si O O Si O O O Si O O O Si O O Si Si O O O O Si O O O O Si O Si O Si O Si O O O O O Si O Si Si Si O O Si Si O O O O O O Si O O O O O Si O Si Si O Si O O O O Hf O Hf Hf Hf O O O O O O Hf Hf Hf O O O Hf Hf Hf O O O O O Hf O O O O Hf Hf O O Hf O Hf O O O Hf Hf O O O Hf Hf O O Hf O Hf Hf O Hf O Hf O O O O O O O O O O O O O O Th O Th O O Th O O O O Th B O O Th O O O O B Th", "tags": "00011101010000001100100100011011000111101101111110000000010110110001011022212212211211211212211211212222111122221212121212111122212211111111222211111111111111111111111", "positions_angstrom": [[7.484, 8.54, 6.072], [7.099, 0.85, 6.06], [1.597, 6.34, 5.729], [4.841, 4.484, 11.949], [2.27, 5.073, 12.381], [3.76, 4.442, 9.601], [4.735, 9.194, 8.738], [9.484, 9.665, 10.63], [6.748, 2.186, 5.194], [8.519, 0.167, 11.438], [2.865, 2.581, 6.197], [6.34, 3.605, 7.304], [8.898, 7.745, 6.118], [1.711, 3.65, 5.76], [1.023, 4.974, 6.371], [5.766, 0.5, 6.96], [4.261, 8.205, 17.791], [3.949, 4.665, 14.419], [5.43, 6.338, 5.835], [4.28, 2.982, 5.556], [9.698, 2.504, 11.208], [6.027, 9.98, 8.21], [9.657, 0.68, 7.89], [6.931, 2.204, 11.137], [5.428, 6.012, 7.45], [2.886, 7.628, 7.686], [1.308, 4.886, 7.973], [3.552, 4.211, 12.935], [1.407, 6.391, 10.216], [9.919, 5.189, 6.179], [6.489, 0.263, 9.537], [10.343, 6.224, 12.288], [6.574, 5.019, 8.087], [10.076, 2.051, 8.685], [5.82, 3.424, 5.763], [10.117, 4.548, 9.726], [8.372, 1.763, 11.8], [0.491, 9.689, 11.153], [1.409, 6.305, 11.851], [6.456, 7.503, 5.406], [4.379, 1.92, 10.049], [8.838, 8.212, 11.157], [7.07, 8.876, 7.62], [1.971, 7.734, 12.334], [4.946, 5.154, 10.488], [6.346, 4.854, 9.669], [9.305, 7.428, 12.59], [1.973, 9.174, 11.574], [5.72, 1.199, 10.679], [3.097, 2.569, 7.796], [2.08, 8.963, 5.6], [1.762, 10.338, 6.43], [2.645, 7.499, 6.082], [8.332, 1.097, 7.08], [2.472, 10.2, 7.874], [7.482, 9.965, 5.26], [10.321, 6.966, 8.13], [2.729, 8.917, 10.154], [4.007, 6.961, 5.392], [0.509, 5.755, 9.064], [2.669, 10.173, 12.592], [2.395, 1.121, 5.676], [9.444, 10.011, 9.036], [1.705, 2.796, 10.045], [0.201, 0.15, 6.76], [9.241, 6.435, 7.008], [7.943, 5.784, 7.7], [0.07, 2.977, 9.921], [3.154, 8.936, 8.608], [7.832, 6.776, 12.96], [3.219, 2.914, 9.385], [5.884, 4.93, 5.108], [5.523, 4.345, 21.876], [5.525, 7.845, 21.869], [8.05, 0.852, 22.07], [0.232, 7.746, 19.695], [8.048, 7.85, 22.067], [4.266, 0.845, 23.453], [5.54, 4.19, 15.542], [9.516, 4.347, 23.465], [2.796, 7.842, 22.06], [6.648, 0.874, 18.206], [9.11, 1.237, 18.705], [0.276, 0.858, 21.872], [5.071, 6.14, 16.287], [4.098, 2.722, 19.607], [4.268, 4.343, 23.459], [7.746, 2.737, 18.383], [2.787, 9.601, 18.382], [5.556, 2.597, 23.833], [2.25, 1.574, 15.906], [0.272, 4.345, 21.882], [9.516, 7.848, 23.454], [5.316, 7.854, 19.667], [0.397, 4.454, 19.73], [3.117, 2.591, 23.888], [6.676, 2.628, 20.177], [9.203, 4.172, 18.587], [0.308, 9.6, 23.816], [6.958, 5.06, 14.41], [1.685, 9.596, 22.349], [0.274, 7.844, 21.872], [2.8, 0.848, 22.063], [3.118, 9.593, 23.874], [6.886, 7.858, 18.313], [0.232, 0.717, 19.786], [5.271, 4.392, 19.783], [1.479, 6.685, 15.766], [8.367, 6.103, 23.887], [9.52, 0.849, 23.457], [5.527, 0.855, 21.874], [1.681, 2.595, 22.362], [0.18, 0.164, 15.848], [5.556, 9.596, 23.821], [1.701, 4.17, 18.161], [6.932, 6.098, 22.358], [2.854, 2.444, 17.818], [8.048, 4.348, 22.079], [4.173, 9.57, 19.952], [3.118, 6.098, 23.885], [5.234, 0.867, 19.684], [6.935, 9.6, 22.357], [1.039, 2.59, 20.255], [1.5, 9.544, 20.194], [7.959, 9.798, 18.54], [5.489, 2.331, 14.652], [4.265, 7.842, 23.448], [1.68, 6.092, 22.361], [8.369, 9.599, 23.885], [8.104, 6.067, 18.738], [0.307, 6.1, 23.833], [6.932, 2.599, 22.364], [1.547, 7.942, 18.143], [5.592, 10.247, 15.125], [6.675, 9.651, 20.174], [9.836, 8.379, 13.751], [9.471, 6.125, 20.145], [7.92, 7.018, 15.358], [6.693, 6.163, 20.27], [1.518, 0.81, 18.303], [8.369, 2.598, 23.892], [5.556, 6.097, 23.825], [0.308, 2.595, 23.836], [2.797, 4.344, 22.076], [8.312, 1.835, 13.39], [5.436, 7.993, 13.668], [7.401, 1.092, 15.222], [4.957, 6.771, 10.716], [3.793, 0.891, 14.055], [8.016, 9.641, 16.524], [9.525, 9.452, 19.744], [2.968, 6.07, 17.235], [4.126, 3.771, 17.05], [7.338, 2.914, 16.449], [3.208, 2.637, 12.901], [4.242, 6.06, 19.395], [6.021, 8.337, 11.786], [7.577, 6.229, 14.292], [4.037, 0.741, 18.015], [5.379, 0.142, 11.887], [5.974, 8.164, 15.985], [6.632, 4.561, 18.31], [1.494, 6.098, 20.205], [9.48, 7.42, 17.951], [2.28, 9.706, 16.232], [1.502, 0.368, 16.045], [0.029, 8.298, 15.918]]}, "structure_after_r2SCAN": {"cell_angstrom": [10.5, 10.5, 29.0], "elements": "Si Si O O O O O Si O O Si O O O Si O O O Si O O Si Si O O O O Si O O O O Si O Si O Si O Si O O O O O Si O Si Si Si O O Si Si O O O O O O Si O O O O O Si O Si Si O Si O O O O Hf O Hf Hf Hf O O O O O O Hf Hf Hf O O O Hf Hf Hf O O O O O Hf O O O O Hf Hf O O Hf O Hf O O O Hf Hf O O O Hf Hf O O Hf O Hf Hf O Hf O Hf O O O O O O O O O O O O O O Th O Th O O Th O O O O Th B O O Th O O O O B Th", "tags": "00011101010000001100100100011011000111101101111110000000010110110001011022212212211211211212211211212222111122221212121212111122212211111111222211111111111111111111111", "positions_angstrom": [[7.484, 8.54, 6.072], [7.099, 0.85, 6.06], [1.597, 6.34, 5.729], [4.719, 4.657, 11.953], [2.111, 5.185, 12.355], [3.725, 4.476, 9.561], [4.735, 9.194, 8.738], [9.416, 9.704, 10.559], [6.748, 2.186, 5.194], [8.52, 0.25, 11.383], [2.865, 2.581, 6.197], [6.34, 3.605, 7.304], [8.898, 7.745, 6.118], [1.711, 3.65, 5.76], [1.023, 4.974, 6.371], [5.766, 0.5, 6.96], [3.901, 8.621, 17.393], [3.679, 4.829, 14.423], [5.43, 6.338, 5.835], [4.28, 2.982, 5.556], [9.732, 2.547, 11.198], [6.027, 9.98, 8.21], [9.657, 0.68, 7.89], [6.96, 2.293, 10.97], [5.428, 6.012, 7.45], [2.886, 7.628, 7.686], [1.308, 4.886, 7.973], [3.407, 4.359, 12.91], [1.385, 6.481, 10.183], [9.919, 5.189, 6.179], [6.483, 0.248, 9.536], [10.221, 6.373, 12.174], [6.574, 5.019, 8.087], [10.076, 2.051, 8.685], [5.82, 3.424, 5.763], [10.127, 4.566, 9.714], [8.364, 1.85, 11.711], [0.438, 9.668, 11.024], [1.308, 6.435, 11.815], [6.456, 7.503, 5.406], [4.394, 1.97, 9.989], [8.669, 8.268, 10.953], [7.07, 8.876, 7.62], [1.901, 7.842, 12.323], [4.888, 5.216, 10.447], [6.311, 4.872, 9.668], [9.114, 7.518, 12.395], [1.922, 9.263, 11.535], [5.729, 1.285, 10.624], [3.097, 2.569, 7.796], [2.08, 8.963, 5.6], [1.762, 10.338, 6.43], [2.645, 7.499, 6.082], [8.332, 1.097, 7.08], [2.472, 10.2, 7.874], [7.482, 9.965, 5.26], [10.321, 6.966, 8.13], [2.771, 8.964, 10.169], [4.007, 6.961, 5.392], [0.513, 5.77, 9.057], [2.553, 10.334, 12.509], [2.395, 1.121, 5.676], [9.374, 10.003, 8.97], [1.71, 2.806, 10.025], [0.201, 0.15, 6.76], [9.241, 6.435, 7.008], [7.943, 5.784, 7.7], [0.087, 2.998, 9.902], [3.154, 8.936, 8.608], [7.691, 6.818, 12.794], [3.211, 2.946, 9.369], [5.884, 4.93, 5.108], [5.118, 4.761, 21.476], [5.12, 8.262, 21.469], [7.645, 1.268, 21.67], [-0.137, 8.168, 19.314], [7.642, 8.266, 21.667], [3.861, 1.261, 23.053], [5.317, 4.5, 15.592], [9.111, 4.764, 23.065], [2.391, 8.258, 21.66], [6.3, 1.268, 17.786], [8.747, 1.618, 18.36], [-0.13, 1.274, 21.472], [4.711, 6.486, 16.065], [3.644, 3.037, 19.458], [3.862, 4.76, 23.058], [7.443, 3.132, 18.054], [2.457, 10.011, 17.99], [5.151, 3.014, 23.433], [1.759, 2.136, 15.746], [-0.133, 4.762, 21.482], [9.111, 8.265, 23.054], [4.916, 8.233, 19.288], [0.018, 4.9, 19.36], [2.712, 3.007, 23.488], [6.256, 3.066, 19.752], [8.832, 4.584, 18.285], [-0.097, 10.016, 23.416], [6.627, 5.347, 14.344], [1.279, 10.012, 21.949], [-0.131, 8.26, 21.471], [2.395, 1.265, 21.662], [2.712, 10.01, 23.474], [6.527, 8.258, 17.991], [-0.149, 1.095, 19.423], [4.812, 4.752, 19.252], [1.081, 7.11, 15.418], [7.961, 6.52, 23.486], [9.114, 1.266, 23.056], [5.122, 1.272, 21.474], [1.275, 3.012, 21.962], [-0.246, 0.599, 15.617], [5.15, 10.013, 23.42], [1.264, 4.669, 17.757], [6.527, 6.514, 21.958], [2.355, 2.884, 17.722], [7.642, 4.765, 21.679], [3.798, 9.976, 19.569], [2.712, 6.514, 23.484], [4.86, 1.278, 19.303], [6.53, 10.016, 21.957], [0.752, 3.005, 19.782], [1.126, 9.947, 19.819], [7.586, 10.187, 18.206], [5.124, 2.593, 14.785], [3.86, 8.259, 23.048], [1.275, 6.509, 21.961], [7.964, 10.015, 23.485], [7.734, 6.468, 18.375], [-0.099, 6.516, 23.432], [6.527, 3.016, 21.964], [1.171, 8.398, 17.743], [5.26, 10.477, 14.901], [6.297, 10.084, 19.802], [9.556, 8.632, 13.441], [9.089, 6.55, 19.795], [7.78, 7.244, 15.173], [6.293, 6.514, 19.854], [1.13, 1.166, 17.954], [7.963, 3.014, 23.492], [5.151, 6.513, 23.425], [-0.097, 3.011, 23.435], [2.391, 4.761, 21.676], [8.185, 2.008, 13.275], [5.348, 8.143, 13.418], [7.052, 1.398, 15.031], [4.852, 6.832, 10.53], [3.418, 1.138, 14.123], [7.71, 9.929, 16.198], [9.148, 9.861, 19.403], [2.565, 6.482, 16.854], [3.852, 4.228, 17.216], [7.192, 3.308, 16.136], [3.067, 2.799, 12.783], [3.834, 6.492, 19.054], [5.862, 8.5, 11.502], [7.381, 6.421, 14.139], [3.647, 1.216, 17.667], [5.383, 0.273, 11.842], [5.718, 8.408, 15.646], [6.278, 4.968, 17.805], [1.114, 6.535, 19.813], [9.114, 7.832, 17.634], [1.944, 10.272, 15.85], [1.055, 0.902, 15.821], [-0.39, 8.7, 15.616]]}, "run_times": ["melt and quench of 2 cells with the learned potential PET-MAD, 64 runs (167 atoms): 2,367 to 5,486 s each on 4 vCPUs (AMD EPYC, Intel Xeon).", "r²SCAN relaxation, 128 runs (167 atoms): 151 to 1,305 s each on 16 vCPUs (AMD EPYC, Intel Xeon).", "HSE06 single point, 4 runs (167 atoms): 779 to 1,494 s each on 16 vCPUs (AMD EPYC, Intel Xeon)."]}